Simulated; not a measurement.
{"formula": "SrSe", "space_group": "Fm-3m", "property": "relaxed structure and ground state", "method": {"name": "r²SCAN+D4", "program": "dft", "in_general": "The crystal is relaxed with density functional theory in a plane-wave PAW code, using r²SCAN+D4, with spin. That is r²SCAN, a meta-GGA functional, with the D4 correction for dispersion forces. DFT starts from a learned potential's guess (PET-MAD or PET-OMat) where that lies near the starting structure, and from the starting structure too where the guess goes far. A few collinear magnetic orders are tried wherever a moment survives, and the relaxation keeps the starting symmetry unless such an order lowers it. All this is at 0 K, for perfectly ordered crystals, without zero-point energy, spin–orbit coupling or a Hubbard U. D4 adds an attraction between pairs of atoms, whose strength goes by their elements, their numbers of neighbours and their estimated charges, and a term for triples. For many elements the pairs' strength can change abruptly with the number of neighbours, which put steps of up to 40 meV per atom in the energies of their measured crystals as we scaled the cells. Such steps turned up with Be, Na, Mg, K, Ca, Cr, Mn, Fe, Co, Ni, Rb, Sr, Tc, Ru, Pd, In, Sn, Cs, Ba, Eu, Re, Os, Tl and Pb, though seldom with some of them. Smaller ones, of up to about 7 meV per atom, also turned up with some of the other elements, most often Mo and W."}, "notes": ["The dispersion term of r²SCAN+D4 can change abruptly with an atom's number of neighbours. As we scaled measured crystals' cells, this put steps of up to 14 meV per atom in the energies of some with Sr. We didn't check this crystal or its elements' references for such a step. One could make its cell and energy wrong."], "structure": {"cell": {"a": 6.256}, "sites": [["Sr", "4a", 0, 0, 0], ["Se", "4b", 0.5, 0.5, 0.5]], "relaxed_in": "r²SCAN+D4", "starting_structure": "a measured one from the Crystallography Open Database", "before_relaxation": {"space_group": "Fm-3m", "cell": {"a": 6.23}, "sites": [["Sr", "4a", 0, 0, 0], ["Se", "4b", 0.5, 0.5, 0.5]]}}, "values": {"volume_Å3_per_atom": 30.6, "density_g_per_cm3": 4.52, "formation_energy_eV_per_atom": -2.373, "band_gap_eV": 2.65, "least_direct_gap_eV": 3.23, "magnetic_order": "none"}, "measured": ["Measured at an unlisted temperature: a = 6.230 Å (Wyckoff, Crystal Structures, volume 1, 1963; COD 9008729). The relaxed volume is 1.3% larger."], "notes_on_the_results": {"notes": ["Relaxed SrSe: space group Fm-3m, 2 atoms in the primitive cell, 30.60 Å³ per atom, 4.52 g/cm³", "Neighbours: Sr has 6 Se at 3.13 Å [SrSe₆ octahedron]. Se has 6 Sr at 3.13 Å.", "Formation energy: −2.373 eV per atom, from fcc Sr (space group Fm-3m, ferromagnetic in r²SCAN+D4, unlike the real metal; the moments lower it by about 8 meV per atom) and trigonal Se (space group P3_121).", "Magnetism: no moments survive from a start with parallel spins.", "Band gap (r²SCAN+D4): 2.65 eV, indirect, from Γ to X. The least direct gap is 3.23 eV, at X."]}, "run_times": {"this_calculation": ["r²SCAN+D4 single point, 2 runs (2 atoms): 2 s (9×9×9 k-mesh) and 10 s (5×5×5 k-mesh, spin-polarised) on 4 vCPUs.", "r²SCAN+D4 relaxation (2 atoms, 5×5×5 k-mesh, 4 steps): 5 s on 4 vCPUs (AMD EPYC).", "r²SCAN+D4 single point with band energies, 2 runs (2 atoms, 5×5×5 k-mesh): 1 s (bands at 6 k-points) and 2 s (bands at 46 k-points) on 4 vCPUs (Intel Xeon).", "Together these used 80 vCPU-seconds."]}}